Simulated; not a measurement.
{"formula": "SbSBr", "space_group": "Pnma", "property": "relaxed structure and ground state", "method": {"name": "AM05", "program": "VASP 6.6.1", "in_general": "The crystal is relaxed with density functional theory in VASP, a plane-wave PAW code, using AM05, a GGA functional, with spin. DFT starts from a learned potential's guess (PET-MAD or PET-OMat) where that lies near the starting structure, and from the starting structure too where the guess goes far. A few collinear magnetic orders are tried wherever a moment survives, and the relaxation keeps the starting symmetry unless such an order lowers it. All this is at 0 K, for perfectly ordered crystals, without zero-point energy, spin–orbit coupling, a Hubbard U or long-range dispersion forces. VASP gives the energies, forces and stresses, and our own optimiser moves the atoms and the cell, with the stress corrected for the finite cutoff."}, "structure": {"cell": {"a": 8.271, "b": 3.92, "c": 11.027}, "sites": [["Sb", "4c", 0.0976, 0.25, 0.1279], ["S", "4c", 0.3293, 0.25, 0.4741], ["Br", "4c", 0.0566, 0.25, 0.7141]], "relaxed_in": "AM05", "starting_structure": "a measured one from the Crystallography Open Database", "before_relaxation": {"space_group": "Pnma", "cell": {"a": 8.178, "b": 3.934, "c": 9.7}, "sites": [["Sb", "4c", 0.1231, 0.25, 0.1321], ["S", "4c", 0.337, 0.25, 0.4518], ["Br", "4c", 0.0132, 0.25, 0.6768]]}}, "values": {"volume_Å3_per_atom": 29.8, "density_g_per_cm3": 4.34, "band_gap_eV": 1.5, "least_direct_gap_eV": 1.51, "magnetic_order": "none"}, "measured": ["Measured at an unlisted temperature: a = 8.178 Å, b = 3.934 Å and c = 9.700 Å (Inushima, Journal of Physics and Chemistry of Solids 60, 587, 1999; COD 1521208). The relaxed volume is 14.6% larger. In the measured cell, the relaxed fractional coordinates put the farthest atom 0.51 Å from its measured place."], "notes_on_the_results": {"notes": ["Relaxed SbSBr: space group Pnma, 12 atoms in the primitive cell, 29.80 Å³ per atom, 4.34 g/cm³", "Neighbours: Sb has 3 S (1 at 2.49 and 2 at 2.66 Å) and 2 Br at 2.92 Å. S has 3 Sb (1 at 2.49 and 2 at 2.66 Å). Br has 2 Sb at 2.92 Å (84° apart). The shortest Sb–Sb distance is 3.80 Å.", "The strongest bonds, judged by their lengths, form chains, and the shortest contact between those is S–Br at 3.48 Å.", "DFT ends in this structure from a learned potential's guess, which lay near the starting structure.", "Elemental S couldn't be calculated in AM05, so there is no formation energy.", "Magnetism: no moments survive from a start with parallel spins.", "Band gap (AM05): 1.50 eV, indirect, from a point near k = (0.17, 0, 0) to Γ. At their nearest, the two edges' k-points lie 0.13 Å⁻¹ apart. The least direct gap is 1.51 eV, at Γ. Here k is in the reciprocal axes of the conventional cell."]}, "run_times": {"this_calculation": ["VASP, AM05 single point (12 atoms, 16 k-points, spin-polarised, light settings): 44 s on 16 vCPUs (Intel Xeon).", "The learned potential PET-OMat, finite-difference Hessian to precondition DFT's relaxation, 3 runs (12 atoms): 8 to 10 s each on 4 vCPUs (AMD EPYC), summing to 27 s.", "VASP, AM05 relaxation, 3 runs (12 atoms): from 4.9 min (16 k-points, 8 steps) to 12 min (60 k-points, 5 steps) on 16 vCPUs (AMD EPYC), summing to 23 min.", "VASP, AM05 single point with band energies (12 atoms, 24 k-points, bands at 76 k-points): 4.1 min on 16 vCPUs (AMD EPYC).", "Together these used 7.6 vCPU-hours."]}}